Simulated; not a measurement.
{"formula": "Ag2CdGeTe3Se", "space_group": "Cm", "property": "point defect", "of": {"defect": "F on Te's site", "site": ["Te", "4b", 0.1229, 0.234, 0.7317]}, "method": {"name": "DD-RSH-CAM supercell at one k-point, with the atoms held where r²SCAN+rVV10 left them after a search in PBEsol, and corrected for its size", "program": "VASP 6.6.1, with our DFT code for the band gap and the permittivities, and pydefect 0.10.1 for the correction", "known_error": "Seventeen donors' levels were 0.19 eV from measured ones on average, but the six deeper than 0.1 eV were 0.4 off and the worst 1.7."}, "notes": ["Those differ slightly, which adds to the error of any difference between the runs, and can by itself fail a check.", "Only the nearest neighbours are listed, so longer bonds may be left out.", "The remaining notes are on the crystal's structure and ground state.", "The ground state's two gaps alone don't show whether spin–orbit coupling has inverted the bands.", "r²SCAN+rVV10 puts Cu's and Ag's filled d levels too high, so such a compound's gap is typically 0.6 to 1.1 eV too narrow, and can close.", "With spin–orbit coupling a gap in r²SCAN+rVV10 is usually too narrow, unless the bands are inverted, so it needn't be nearer the real one than the gap without."], "caution": "Some of these results are doubtful; see the notes after them.", "values": {"host_band_gap_eV": 0.78, "stable_charges": [1, -1], "further_charges_may_be_stable": true, "transition_levels": [{"charges": "+1/-1", "above_valence_band_eV": 0.77, "below_conduction_band_eV": 0.01}]}, "structure": {"cell": {"a": 8.714, "b": 8.848, "c": 7.561, "beta": 124.39}, "sites": [["Ag", "4b", 0, 0.2339, 0], ["Cd", "2a", 0.5094, 0, 0.4776], ["Ge", "2a", 0.0196, 0, 0.4802], ["Te", "2a", 0.6554, 0, 0.2217], ["Te", "4b", 0.1229, 0.234, 0.7317], ["Se", "2a", 0.1312, 0, 0.2537]], "relaxed_in": "r²SCAN+rVV10", "starting_structure": "a calculated one from the Open Quantum Materials Database"}, "ground_state": {"method": "r²SCAN+rVV10", "program": "our DFT code", "energy_above_hull_meV_per_atom": 27, "magnetic_order": "none"}, "notes_on_the_results": {"notes": ["Charges from +1 to −1 were calculated, in a supercell of 48 atoms whose images lie 11.6 Å apart. There, at one mean-value k-point, away from Γ, VASP relaxed twelve defect structures with PBEsol, and then, with r²SCAN+rVV10, the best at each charge that the defect held. A relaxation stops, often at its first step in the second functional, once it is predicted to gain under 4 meV more in the first or 8 meV in the second, and that gain is counted. One that runs out of steps may have up to 50 meV left. The size correction (after Kumagai and Oba) uses a static permittivity of 11.3 to 12.0 by axis, from our DFT code's perturbation theory with r²SCAN. That functional gives this crystal a direct gap of only 0.30 eV, so the permittivity is a rough one, from a coarse k-mesh that avoids the points of high symmetry. Of two sites it is on the one that is lowest at a charge of +1, by 0.04 eV in PBEsol. Its other charges were started only there, and on another site its levels may differ.", "VASP then ran DD-RSH-CAM on three of the defect's structures and on the perfect cell, with the atoms held. Those are the states that were stable in r²SCAN or might become so, and the hybrid hasn't tested any other charge. The valence-band top is the perfect cell's highest level, moved by r²SCAN's step from its k-point to the true top, and the gap of 0.8 eV is DD-RSH-CAM's by our DFT code. These values leave out spin–orbit coupling, which narrows the ground state's gap by 0.11 eV. DD-RSH-CAM's share of exact exchange falls from 100% at short range to 9% at long range, which is the inverse of the crystal's electronic permittivity, and is half way between at 0.4 Å.", "As the Fermi level rises through the gap, the defect's charge goes from +1 to −1. (+1/−1) lies 0.77 eV above the valence-band top and 0.01 eV below the conduction-band bottom. It takes more than one electron at once, but there the charge 0 lies 0.00 eV higher by a hydrogen-like estimate, so near that a negative U isn't shown.", "Counting from the valence-band top, the study from r²SCAN+rVV10's energies, in HSE06's gap of 0.6 eV, has (+1/−1) at 0.48 eV. That puts (+1/−1) 0.16 eV below HSE06's conduction-band bottom.", "At a charge of +1, it has 1 Ge at 1.78 Å, where Te had 1 Ge at 2.60 Å, 2 Ag at 2.73 to 2.78 Å and 1 Cd at 2.84 Å (of which 2 Ag are now 3.93 to 4.01 Å away and 1 Cd is now 3.66 Å away), and lies 1.0 Å off the site, and one Ag atom has moved 0.7 Å away from the defect's site. At a charge of −1, it has 1 Cd at 2.18 Å and 2 Ag at 2.40 to 2.58 Å, where Te had 1 Ge at 2.60 Å, 2 Ag at 2.73 to 2.78 Å and 1 Cd at 2.84 Å (of which 1 Ge is now 3.03 Å away), and lies 1.0 Å off the site.", "At a charge of +1, DD-RSH-CAM leaves a force of 0.7 eV/Å, net of any in the perfect cell, on an atom, so that state might gain up to some tenths of an eV by relaxing.", "The level (+1/−1) lies so near the conduction-band bottom that the charge −1 may not be stable."]}, "run_times": {"this_property": ["Our DFT code, r²SCAN DFPT permittivity and Born charges with their ground state, 2 runs (8 atoms): 3.3 min (32 k-points) and 8.8 min (180 k-points, 10×10×10 k-mesh for the field's response in a reduced basis) on 16 vCPUs (AMD EPYC).", "Our DFT code, r²SCAN DFPT permittivity and Born charges with their ground state (8 atoms, 720 k-points, further k-points of its own for the field's response): 4.4 min on 16 vCPUs (AMD EPYC).", "Our DFT code, RPA@r²SCAN dielectric matrix at one q-point with its ground state (8 atoms, 2 k-points, 1,003 empty bands, 150 eV screening cutoff): 24 s on 16 vCPUs (AMD EPYC).", "Our DFT code, DD-RSH-CAM single point, 2 runs (8 atoms, 75 k-points): 3.0 to 3.5 min each on 16 vCPUs (AMD EPYC).", "Our DFT code, DD-RSH-CAM's screened stand-in single point with band energies, 2 runs (8 atoms, 75 k-points): 4.3 min (bands at 3 k-points) and 4.7 min (bands at 5 k-points) on 16 vCPUs (AMD EPYC).", "Our DFT code, r²SCAN single point, 2 runs (8 atoms): 9 s (36 k-points) and 26 s (180 k-points) on 4 vCPUs (AMD EPYC).", "Our DFT code, r²SCAN single point with band energies (8 atoms, 100 k-points, bands at 147 k-points): 17 s on 16 vCPUs (AMD EPYC).", "Our DFT code, r²SCAN single point with band energies, 3 runs (8 atoms): from 18 s (75 k-points, bands at 4 k-points) to 22 s (100 k-points, bands at 30 k-points) on 4 vCPUs (AMD EPYC), summing to 59 s.", "Our DFT code, HSE06 single point with band energies, 2 runs (8 atoms, 75 k-points): 2.5 min (bands at 3 k-points) and 5.2 min (bands at 5 k-points) on 16 vCPUs (AMD EPYC).", "Our DFT code, HSE06 single point (8 atoms, 75 k-points): 2.1 min on 16 vCPUs (AMD EPYC).", "Our DFT code, r²SCAN DFPT Γ-point phonons with their ground state (8 atoms, 32 k-points): 12 min on 16 vCPUs (AMD EPYC).", "pydefect, finite-size charge corrections, 16 runs: 2 to 4 s each on 4 vCPUs (AMD EPYC), summing to 46 s.", "Its runs, timed or not, include those on the perfect crystal, and the semilocal search for the defect's structures."]}}